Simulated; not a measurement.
{"formula": "C8H6Cu2I2N2", "space_group": "P2_1/c", "property": "relaxed structure and formation energy", "method": {"name": "r²SCAN+rVV10", "program": "dft", "known_error": "On molecular and organic crystals with hydrogen in our tests, none with a Hubbard U, it put 14 formation energies 0.1 eV per atom below their measured enthalpies, and made volumes 5% too small, on average. Its competing phases and elements may have used any of our builds. Put on one zero, their energies agreed within 0.13 meV per atom in nine of ten, but about one magnetic run in fifty ended in another state."}, "notes": ["The values with spin–orbit coupling rest on a further run, with no atom moved. All the others leave it out.", "The hull is built from a list of measured and predicted phases of these elements, in the same method. Most of those were relaxed by a learned potential and then loosely by DFT, which in a few left the potential's cell as it was.", "In our tests the cohesive energies of 22 transition metals missed by 0.4 eV per atom on average, and a compound carries its elements' errors in proportion.", "The formation energy leaves out zero-point energy, which matters with so much hydrogen.", "An organic compound can lie far above the hull and still keep, since its bonds change only over high barriers.", "The groups are judged by their atoms' distances, and leave out bonds to metals.", "A label such as Cu1 counts that element's sites, in the structure's order.", "The formation energy is relative to fcc Cu, graphite, N₂ molecules, H₂ molecules and solid I₂.", "Our list of phases has no other structure of this formula, so none was compared.", "r²SCAN binds monovalent Cu in halides too weakly against divalent Cu and the metal, by 0.3 to 0.5 eV for each Cu atom in our tests against measurement. So it makes the real CuCl, CuBr and CuI unstable, and halides with less Cu too stable.", "r²SCAN+rVV10 puts Cu's and Ag's filled d levels too high, so such a compound's gap is typically 0.6 to 1.1 eV too narrow, and can close."], "structure": {"cell": {"a": 4.294, "b": 17.398, "c": 14.186, "beta": 104.03}, "sites": [["Cu", "4e", 0.1527, 0.0591, 0.3108], ["Cu", "4e", 0.2366, 0.6724, 0.2539], ["C", "4e", 0.0079, 0.1717, 0.7948], ["C", "4e", 0.0392, 0.0914, 0.7796], ["C", "4e", 0.228, 0.2084, 0.8711], ["C", "4e", 0.2928, 0.051, 0.8408], ["C", "4e", 0.4023, 0.5962, 0.8489], ["C", "4e", 0.43, 0.6753, 0.8347], ["C", "4e", 0.4707, 0.1673, 0.9304], ["C", "4e", 0.5039, 0.0881, 0.915], ["N", "4e", 0.1732, 0.5538, 0.7934], ["N", "4e", 0.2317, 0.7135, 0.7642], ["H", "4e", 0.2024, 0.2304, 0.381], ["H", "4e", 0.3201, 0.5096, 0.3271], ["H", "4e", 0.3003, 0.5564, 0.5385], ["H", "4e", 0.3584, 0.696, 0.5115], ["H", "4e", 0.3776, 0.2076, 0.618], ["H", "4e", 0.4239, 0.0672, 0.5939], ["I", "4e", 0.1761, 0.1294, 0.1468], ["I", "4e", 0.2376, 0.6036, 0.0863]], "relaxed_in": "r²SCAN+rVV10", "before_relaxation": {"source": "a measured one from the Crystallography Open Database", "space_group": "P2_1/c", "cell": {"a": 4.372, "b": 17.718, "c": 14.32, "beta": 104.81}, "sites": [["Cu", "4e", 0.1877, 0.0643, 0.3129], ["Cu", "4e", 0.2556, 0.6767, 0.2602], ["C", "4e", 0.0022, 0.1669, 0.7886], ["C", "4e", 0.0284, 0.0871, 0.7742], ["C", "4e", 0.2234, 0.2028, 0.8617], ["C", "4e", 0.2758, 0.0479, 0.8359], ["C", "4e", 0.412, 0.5924, 0.8535], ["C", "4e", 0.4356, 0.6704, 0.8398], ["C", "4e", 0.4654, 0.163, 0.9222], ["C", "4e", 0.4896, 0.0853, 0.9078], ["N", "4e", 0.187, 0.5505, 0.7977], ["N", "4e", 0.2347, 0.7079, 0.7716], ["H", "4e", 0.2092, 0.2454, 0.3701], ["H", "4e", 0.296, 0.5039, 0.3283], ["H", "4e", 0.3449, 0.5584, 0.5522], ["H", "4e", 0.3892, 0.6873, 0.528], ["H", "4e", 0.3998, 0.1966, 0.6192], ["H", "4e", 0.4409, 0.0693, 0.5964], ["I", "4e", 0.1679, 0.1328, 0.1448], ["I", "4e", 0.2105, 0.6088, 0.0884]]}}, "values": {"formation_energy_eV_per_atom": -0.027, "energy_above_hull_meV_per_atom": 208, "cohesive_energy_eV_per_atom": 4.85, "band_gap_eV": 0.9, "gap_is_direct": true, "least_direct_gap_eV": 0.9, "density_g_per_cm3": 3.3, "volume_Å3_per_atom": 12.85, "magnetic_order": "none", "formation_energy_with_spin_orbit_eV_per_atom": -0.024, "band_gap_with_spin_orbit_eV": 0.84, "least_direct_gap_with_spin_orbit_eV": 0.85, "covalent_groups_of_non_metals_per_formula_unit": {"C8H6N2": 1}, "dimensions_of_bonding": 2, "is_polar": false, "nearest_neighbours_Å": {"C–H": 1.08, "C–N": 1.32, "Cu–N": 1.98, "Cu–I": 2.59}, "neighbours": {"Cu1 and Cu2": "1 N at 1.98 to 1.99 Å, 3 I at 2.59 to 2.78 Å and 1 Cu at 2.60 Å [CuNI₃ tetrahedron, angles 96 to 122°]", "C1 and C2": "1 N at 1.37 Å and 2 C at 1.41 to 1.42 Å", "C3, C4, C7 and C8": "1 H at 1.08 to 1.09 Å and 2 C at 1.37 to 1.41 Å (C–C–C 120°)", "C5 and C6": "1 H at 1.09 Å, 1 N at 1.32 to 1.33 Å and 1 C at 1.40 Å (N–C–C 123°)", "N1 and N2": "2 C at 1.32 to 1.37 Å (116° apart) and 1 Cu at 1.98 to 1.99 Å", "H1, H2, H3, H4, H5 and H6": "1 C at 1.08 to 1.09 Å", "I1": "3 Cu (1 at 2.63, 1 at 2.65 and 1 at 2.68 Å)", "I2": "3 Cu (1 at 2.59, 1 at 2.66 and 1 at 2.78 Å)"}, "shortest_distances_of_other_pairs_Å": {"Cu–C": 2.91}, "lowest_mixture_of_other_formulas": [{"formula": "NH4I", "space_group": "P4/nmm", "share_of_atoms": 0.45, "formation_energy_eV_per_atom": -0.499, "structure_is_from": "the Materials Project"}, {"formula": "C", "share_of_atoms": 0.4}, {"formula": "Cu", "share_of_atoms": 0.08}, {"formula": "Cu4I5", "space_group": "I-4", "share_of_atoms": 0.045, "formation_energy_eV_per_atom": -0.215, "structure_is_from": "OQMD"}, {"formula": "N2", "space_group": "P4_2/mnm", "share_of_atoms": 0.025, "formation_energy_eV_per_atom": -0.047, "structure_is_from": "the Materials Project"}], "energy_above_that_mixture_meV_per_atom": 208}, "measured": ["Measured at 293 K: a = 4.372 Å, b = 17.718 Å, c = 14.320 Å and β = 104.81° (Inorganic Chemistry, 2000; COD 4321514). The relaxed volume is 4.1% smaller. In the measured cell, the relaxed fractional coordinates put every atom but H within 0.18 Å of its measured place, and every H within 0.32 Å. A measured place of H is often rough, above all where it was found with X-rays, which hardly see H and put it too near the atom that it is bonded to."], "notes_on_the_results": {"notes": ["DFT reaches this structure both by itself and after a learned potential has taken the relaxation's first steps. No distortion of lower symmetry was looked for, except any that an order of spins or orbitals brings, so the crystal may be unstable against one.", "Through its 1 N and 3 I, each Cu shares edges with 2 Cu, and corners with 2 Cu (Cu–I–Cu 106 to 108°). That count leaves out C.", "The strongest bonds, judged by their lengths, form layers, and the shortest contact between those is H–H at 2.91 Å. Between atoms other than H it is C–I at 3.61 Å.", "No lower state came from starting with parallel or opposed spins.", "The band gap is direct, at Γ. The valence bands are as high at the zone-boundary point k = (0, 0.5, 0.5), to within 0.01 eV. Here k is in the reciprocal axes of the conventional cell."]}, "run_times": {"relaxation_and_ground_state": ["The learned potential PET-MAD, first guess at the structure, which DFT may not use (80 atoms): 27 s on 4 vCPUs (Intel Xeon).", "r²SCAN+rVV10 single point, 7 runs (80 atoms): from 9 s (12 k-points, light settings) to 36 s (10 k-points, spin-polarised) on 16 vCPUs, summing to 2.9 min.", "r²SCAN+rVV10 relaxation, 4 runs (80 atoms): from 28 s (10 k-points, 7 steps) to 1.7 min (16 k-points, 10 steps) on 16 vCPUs (Intel Xeon), summing to 3.4 min.", "r²SCAN+rVV10 single point with band energies, 2 runs (80 atoms, 24 k-points): 30 s (bands at 20 k-points) and 40 s (bands at 67 k-points) on 16 vCPUs.", "r²SCAN+rVV10+SOC single point with band energies (80 atoms, 12 k-points, bands at 13 k-points): 1.7 min on 16 vCPUs (Intel Xeon).", "Together these used 2.5 vCPU-hours."]}}